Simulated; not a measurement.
{"formula": "NaLiPuCl5", "space_group": "C2/c", "property": "electric field gradients and quadrupole couplings", "method": {"name": "r²SCAN+U (U = 1 eV on Pu)", "program": "dft", "known_error": "In our tests on 74 crystals, none a known magnet or with a U, 83 quadrupole couplings lay typically 10% from the measured ones, but small ones can be far off, and in four salts with nearly degenerate d orbitals Fe's Mössbauer splittings were mostly 1.6 to 3 times too large."}, "notes": ["The gradients are for atoms at rest. Vzz is the tensor's principal value of largest size. A coupling is the size of eQVzz/h, for the isotope's tabulated quadrupole moment Q (Stone, IAEA, INDC(NDS)-0833, 2021). A site's number counts its element's sites in the structure's order.", "Spin–orbit coupling is left out, which can move the gradients at and beside Pu. In our tests it moved some heavy elements' by next to nothing, and Bi's in Bi₂Se₃ by over half.", "The gradients are those of the magnetic state, whose order, uneven filling of the orbitals or slight distortion can give a site a gradient or an asymmetry that the structure's symmetry forbids. Where it makes a site's atoms differ, the largest is given. An NQR line leaves out the hyperfine field of that order, which would split it.", "The remaining notes are on the crystal's structure and ground state.", "With spin–orbit coupling a gap in r²SCAN+U is usually too narrow, so it needn't be nearer the real one than the gap without.", "r²SCAN+U can choose the wrong magnetic order, or give one to a crystal that really has none."], "caution": "Some of these results are doubtful; see the notes after them.", "structure": {"cell": {"a": 8.416, "b": 11.774, "c": 9.839, "beta": 113.27}, "sites": [["Na", "4e", 0, 0.3738, 0.25], ["Li", "4e", 0, 0.6919, 0.25], ["Pu", "4a", 0, 0, 0], ["Cl", "4e", 0, 0.1099, 0.25], ["Cl", "8f", 0.1533, 0.1893, 0.6523], ["Cl", "8f", 0.1681, 0.4358, 0.938]], "relaxed_in": "r²SCAN+U (U = 1 eV on Pu)", "starting_structure": "a calculated one from the Alexandria database"}, "values": {"sites": {"Na": {"Vzz_1e21_V_per_m2": 0.94, "asymmetry": 0.77, "isotope": "23Na", "quadrupole_coupling_size_MHz": 2.37, "highest_NQR_line_MHz": 1.3}, "Li": {"Vzz_1e21_V_per_m2": -0.025, "asymmetry": 0.99, "isotope": "7Li", "quadrupole_coupling_size_MHz": 0.025, "highest_NQR_line_MHz": 0.014}, "Pu": {"Vzz_1e21_V_per_m2": null}, "Cl1": {"Vzz_1e21_V_per_m2": -4.33, "asymmetry": 0.88, "Vzz_axis": "at 89° to its shortest bond (to Pu)", "isotope": "35Cl", "quadrupole_coupling_size_MHz": 8.55, "highest_NQR_line_MHz": 4.8}, "Cl2": {"Vzz_1e21_V_per_m2": -3.48, "asymmetry": 0.88, "Vzz_axis": "at 77° to its shortest bond (to Li)", "isotope": "35Cl", "quadrupole_coupling_size_MHz": 6.87, "highest_NQR_line_MHz": 3.85}, "Cl3": {"Vzz_1e21_V_per_m2": 3.59, "asymmetry": 0.18, "Vzz_axis": "at 41° to its shortest bond (to Li)", "isotope": "35Cl", "quadrupole_coupling_size_MHz": 7.1, "highest_NQR_line_MHz": 3.57}}}, "ground_state": {"method": "r²SCAN+U", "program": "dft", "energy_above_hull_meV_per_atom": 51, "magnetic_order": "ferromagnetic", "kind_of_order_is_decided_in_this_method": false}, "notes_on_the_results": {"notes": ["In 10²¹ V/m², Vzz comes out as +14.8 (asymmetry 0.28) at Pu. That isn't given as a value, since the f shell may be partly filled, and this calculation can't be relied on for which of its orbitals are filled.", "By Löwdin's projections, Cl1's p orbital along the axis of Vzz holds 1.85 electrons, and the two across it 1.79 each on average; Cl2's p orbital along the axis of Vzz holds 1.89 electrons, and the two across it 1.84 each on average; Cl3's p orbital along the axis of Vzz holds 1.81 electrons, and the two across it 1.88 each on average. These counts move charge from anions to cations, so they compare only between sites with like neighbours, and to about 0.03 electron. In our tests an imbalance of under 0.2 electron followed the gradient poorly.", "Where the asymmetry is near 1, Vzz's sign and axis say little.", "The remaining notes are on the crystal's structure and ground state.", "The ground state's moments on plutonium are the spins alone, without the orbital moments that spin–orbit coupling brings. The real moments on plutonium, and their order, may be quite different, or they may vanish.", "The magnetic order is undecided, since the lowest states are too close to rank with confidence.", "The electrons with a U may settle in several states, and this is the lowest that a search found in this cell."]}, "run_times": {"this_property": ["r²SCAN+U single point with electric field gradients (16 atoms, 96 k-points, spin-polarised): 45 s on 16 vCPUs (Intel Xeon).", "r²SCAN+U single point (16 atoms, 96 k-points, spin-polarised): 51 s on 16 vCPUs (Intel Xeon).", "Together these used 26 vCPU-minutes."]}}